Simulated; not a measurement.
{"formula": "YAg2BiSe4", "space_group": "P2/m", "property": "band gap under pressure", "method": {"name": "r²SCAN, from cells of slightly less and more volume with the shape and atoms relaxed, at 0 K", "program": "dft", "known_error": "In our tests of r²SCAN on nine mostly stiff crystals without moments, the gap's dE/d ln V was on average 1.0 eV from the measured one and its dE/dP 7 meV per GPa, though a soft crystal's error per GPa can be many times that."}, "notes": ["The slopes leave out spin–orbit coupling, which can change them.", "The remaining notes are on the crystal's structure and ground state.", "r²SCAN puts Cu's and Ag's filled d levels too high, so such a compound's gap is typically 0.6 to 1.1 eV too narrow, and can close.", "With spin–orbit coupling a gap in r²SCAN is usually too narrow, so it needn't be nearer the real one than the gap without."], "caution": "Some of these results are doubtful; see the notes after them.", "values": {"gap_slope_with_pressure_meV_per_GPa": -26.8, "gap_slope_with_log_volume_eV": 1.62, "least_direct_gap_slope_with_log_volume_eV": 0.13, "hydrostatic_bulk_modulus_GPa": 60.2}, "structure": {"cell": {"a": 6.96, "b": 4.157, "c": 7.239, "beta": 110.48}, "sites": [["Ag", "1a", 0, 0, 0], ["Ag", "1f", 0, 0.5, 0.5], ["Y", "1e", 0.5, 0.5, 0], ["Bi", "1g", 0.5, 0, 0.5], ["Se", "2m", 0.2512, 0, 0.7543], ["Se", "2n", 0.2436, 0.5, 0.2412]], "relaxed_in": "r²SCAN", "starting_structure": "a calculated one from the Alexandria database"}, "ground_state": {"method": "r²SCAN", "program": "dft", "energy_above_hull_meV_per_atom": 25, "band_gap_eV": 0.66, "band_gap_with_spin_orbit_eV": 0.45, "magnetic_order": "none"}, "notes_on_the_results": {"notes": ["With 2% less and more volume (steps of 0.02 in ln V), and the shape and atoms relaxed, the pressure changes by +1.26 and −1.14 GPa, which is a bulk modulus of 60.2 GPa. Each 1% of volume changes a by 0.52%, b by 0.24% and c by 0.24%, and the angles too.", "The r²SCAN gap changes by −34 meV when squeezed and by +31 meV when stretched, so dE/d ln V is 1.62 eV and dE/dP is −26.8 meV per GPa.", "The least direct gap changes by −3 meV when squeezed and by +2 meV when stretched, so its dE/d ln V is 0.13 eV and its dE/dP is −2.2 meV per GPa.", "A slope of under 1 eV in the volume is within the method's error, so even its sign is unsure."]}, "run_times": {"this_property": ["r²SCAN relaxation in a fixed cell, 7 runs (8 atoms, 200 k-points): from 8 s (2 steps) to 15 s (3 steps) on 16 vCPUs (AMD EPYC), summing to 81 s.", "r²SCAN single point with band energies, 3 runs (8 atoms, 120 k-points, bands at 56 k-points): 13 to 15 s each on 4 vCPUs (AMD EPYC), summing to 42 s.", "Together these used 24 vCPU-minutes."]}}